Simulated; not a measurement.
{"formula": "EuPd2In7", "space_group": "I4/mmm", "property": "orbital make-up of the electronic states", "method": {"name": "r²SCAN, with Löwdin's projections of the states", "program": "our DFT code", "known_error": "In our tests on 61 crystals, our DFT code and VASP agreed within 0.05 eV on a centre and 1 point on a share nine times in ten, but another choice of orbitals often changes a share by 10 to 60% of itself, and typically moves a centre by 0.1 eV, or by 0.3 for an early metal's d and 0.7 for a metal's p."}, "notes": ["Our DFT code projects the states on free atoms' orbitals, made orthogonal by Löwdin's method, and our own script averages over energy, so counts and shares are approximate.", "A shell's centre is the mean energy of the middle 80% of its filled states, over all its element's atoms, and its marks are the means around their 10% and 90% points. Its count includes its share of the bonds, so a formally empty shell has one too.", "Energies are from the Fermi level, and states are counted down to −12 eV, or −17 for Eu 5d, In 5s and In 5p. A shell may have gaps between its marks, so its centre is a mean and needn't be a level. Weight in a distant band can pull a mark far out, and the centre too.", "Densities of states are of both spins, and are converged to about 5%, except beside narrow peaks and in dips. Those at the Fermi level are averaged over about 0.1 eV, so beside a steep edge they take in its tail.", "The rest of the states lies in shells that aren't named, such as most elements' outer s, or in no orbital, as between the atoms. Most metals' empty p shells aren't projected on, so their neighbours' counts and shares take in part of that weight.", "The d shell of Eu is wide enough to take in part of the neighbours' states, so its weight in the filled states and at the Fermi level can be too high.", "These states are calculated without spin–orbit coupling, which would split Eu 4f and In 5p.", "The remaining notes are on the crystal's structure and ground state.", "r²SCAN puts Eu's filled 4f levels too high, which narrows the gap of a compound of divalent Eu or closes it, and its volume can be 5% too small.", "r²SCAN can choose the wrong magnetic order in a metal."], "values": {"filled_shells": {"Eu 5d": {"electrons_per_atom": 2.2, "centre_eV": -2.65, "lower_mark_eV": -6.6, "upper_mark_eV": -0.4}, "Eu 4f": {"electrons_per_atom": 6.8, "centre_eV": -0.47, "lower_mark_eV": -0.7, "upper_mark_eV": -0.3}, "Pd 4d": {"electrons_per_atom": 9.3, "centre_eV": -3.39, "lower_mark_eV": -4.7, "upper_mark_eV": -2.2}, "In 5s": {"electrons_per_atom": 1.1, "centre_eV": -5.49, "lower_mark_eV": -8.1, "upper_mark_eV": -1.6}, "In 5p": {"electrons_per_atom": 1.9, "centre_eV": -2.98, "lower_mark_eV": -7.0, "upper_mark_eV": -0.5}}, "states_at_the_fermi_level_per_eV_per_atom": 0.35, "mean_states_per_eV_per_atom_in_ranges_from_the_fermi_level": {"−1.5 to 0 eV": 0.91, "−0.3 to 0 eV": 0.53, "0 to 0.3 eV": 0.33, "0 to 1.5 eV": 0.34}, "shares_at_the_fermi_level_percent": {"In 5p": 54, "Eu 5d": 14, "Eu 4f": 14, "In 5s": 8, "Pd 4d": 7, "the rest": 4}, "states_at_the_fermi_level_per_eV_per_atom_of_its_element": {"Eu 5d": 0.5, "Eu 4f": 0.47, "Pd 4d": 0.12, "In 5s": 0.04, "In 5p": 0.27}}, "structure": {"cell": {"a": 4.632, "c": 21.783}, "sites": [["Eu", "2a", 0, 0, 0], ["Pd", "4e", 0, 0, 0.1742], ["In", "2b", 0, 0, 0.5], ["In", "4d", 0, 0.5, 0.25], ["In", "8g", 0, 0.5, 0.1073]], "relaxed_in": "r²SCAN", "starting_structure": "a calculated one, made by putting other elements into a structure from the Materials Project or the Crystallography Open Database and relaxing it with the learned potential PET-OMat"}, "ground_state": {"method": "r²SCAN", "program": "our DFT code", "energy_above_hull_meV_per_atom": 7, "magnetic_order": "antiferromagnetic"}, "notes_on_the_results": {"notes": ["Within 1.5 eV of the Fermi level the density of states, per eV and atom and averaged over about 0.1 eV, is highest (2.65) at −0.45 eV. It stays above half of that from −0.62 to −0.33 eV. Within 1.5 eV of the Fermi level it is lowest (0.32) at +0.10 eV."]}, "run_times": {"this_property": ["Our DFT code, r²SCAN single point with density of states (20 atoms, 6×6×6 k-mesh, 1,210-point k-mesh for the density of states, spin-polarised): 3.7 min on 16 vCPUs (AMD EPYC)."]}}